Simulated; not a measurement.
{"formula": "Ba6Sb2N", "space_group": "Cmce", "property": "Bader charges", "method": {"name": "r²SCAN+rVV10, with Bader's analysis of the density", "program": "our DFT code", "known_error": "In our tests on over 100 crystals, our DFT code's and VASP's mean charges of an element differed by 0.01 e in the median, and by about 0.3 e at most, in perchlorates, where our DFT code's match a calculation with all the electrons."}, "notes": ["Sites are numbered by element in the order of the structure's list, and are given only where an element's atoms differ by 0.05 e or more.", "A Bader charge is not an oxidation state: in a salt it's usually smaller, and in an alloy it also counts how the atoms share the space.", "Our own script averages the atoms' charges, and gives any maximum of the density on a bond between two like atoms of a non-metal or metalloid to those atoms.", "Electrons between the atoms, as in an electride, count as an atom's unless the density has a maximum there.", "The values leave out spin–orbit coupling."], "caution": "The crystal's structure or ground state is in some doubt; see the notes after the results.", "structure": {"cell": {"a": 11.063, "b": 13.648, "c": 9.682}, "sites": [["Ba", "8f", 0, 0.0745, 0.2839], ["Ba", "16g", 0.1661, 0.1341, 0.9337], ["Sb", "8f", 0, 0.1835, 0.624], ["N", "4a", 0, 0, 0]], "relaxed_in": "r²SCAN+rVV10", "starting_structure": "a calculated one from the Alexandria database"}, "values": {"mean_charges_e": {"Ba": 1.05, "Sb": -1.96, "N": -1.84}, "charges_of_unlike_sites_e": {"Ba1": 0.99, "Ba2": 1.08}, "mean_basin_volumes_Å3": {"Ba": 35.8, "Sb": 57.9, "N": 19.8}, "electrons_outside_the_atoms_per_formula_unit": 0.56}, "ground_state": {"method": "r²SCAN+rVV10", "program": "our DFT code", "energy_above_hull_meV_per_atom": 33, "magnetic_order": "ferromagnetic", "kind_of_order_is_decided_in_this_method": false}, "notes_on_the_results": {"notes": ["The density has maxima away from the nuclei, whose 0.56 electrons per formula unit belong to no atom.", "The basins leave out 4% of the cell, where the density is under 0.001 electrons per bohr³ or belongs to no atom.", "The remaining notes are on the crystal's structure and ground state.", "The crystal's relaxation moved far from the starting structure.", "The crystal's relaxation began in space group P2_1/c with 18 atoms in the primitive cell, and ended within 0.03 Å of the higher symmetry of space group Cmce.", "The magnetic order is undecided, since a rougher run with opposed spins, which are slight within the atomic spheres, ended near or below parallel spins and wasn't followed up. DFT often gives a metal weak moments that the real one lacks, so this one's may not be real."]}, "run_times": {"this_property": ["Our DFT code, r²SCAN+rVV10 single point with Bader charges (18 atoms, 126 k-points, spin-polarised): 12 min on 16 vCPUs (AMD EPYC)."]}}